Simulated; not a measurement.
{"property": "core-level binding energies and their shifts (XPS)", "surface": "bare C54-TiSi₂(001)", "species": "AlMe2Cl (chlorodimethylaluminium), after a reaction on the surface. Its Cl is bonded to 1 Ti of the surface; 2 of its C are each bonded to 1 Ti of the surface; its Al is bonded to 2 Si and 2 Ti of the surface; 2 of its H are each bonded to 1 Ti of the surface. It has gone into one of the slab's bonds. Within the slab 2 Si–Si and 2 Si–Ti bonds opened and 1 Si–Ti and 1 Si–Si bonds formed.", "structure_from": "r²SCAN+rVV10 in our DFT code relaxed it, after a search with a learned potential. That search was for the whole adsorbate and met this product on the way, so other products may lie lower, and the barrier to it wasn't calculated. In that functional it lies at -2.40 eV from the clean slab and the free adsorbate.", "series": ["Core levels of the products of the adsorption of the methylaluminium chlorides on bare C54-TiSi₂(001), changing the number of Cl", "Core levels of the products of the adsorption of compounds of Al on bare C54-TiSi₂(001), changing the ligands", "Core levels of the products of the adsorption of AlMe2Cl on bare silicides and aluminides, changing the compound"], "slab": "The slab was cut from the bulk crystal, with 4 atomic layers. The lowest 2 are held at the bulk's places. Here its cell has 32 Ti, 64 Si, Al, 2 C, 6 H and Cl in all, on 1.57 nm², which makes 0.64 of the added species per nm². This four-layer slab takes a slight (2×1) distortion, which is calculated and not a measured one. The clean face is metastable, as a rearranged form of a slab of 96 atoms lies about 1.1 eV lower in r²SCAN+rVV10.", "definition": "A binding energy is the energy that takes one electron out of that atom's core shell, with the other electrons relaxed and the nuclei held, as in the main line of an X-ray photoelectron spectrum (XPS). It counts from the Fermi level. For a shift from a gas, the clean face's work function is added. A shift is this line less the other, so that a positive one is a higher binding energy. Its initial-state part is the change in the depth of the shell's Kohn–Sham level without a hole, and its final-state part is the rest, which is negative where the hole is better screened. Satellites, multiplets and vibrations are left out.", "method": "Plane-wave PAW DFT in VASP 6.6.1, in r²SCAN, RPBE and PBEsol, all on that one structure, with a cutoff of 450 eV, real-space projectors, Gaussian smearing of 0.15 eV, a Γ-centred 3×3 mesh, and the Coulomb kernel cut off across the vacuum. The PAW files are Ti_sv, Si_GW, Al_GW, C, H and Cl_GW. Each energy is the difference of two self-consistent total energies, with and without the hole (ΔSCF). The hole is spherical and has no spin, and the rest of the core is frozen. The runs have no spin. The electron goes to the Fermi level. Our own classical correction, for a charge and its mirror image with the calculated dipole, takes out the repulsion of the hole's periodic images. Charges are Bader's, from critic2, and count the hole's own. They're only a rough guide to a shift, since a hole makes its atom's basin swell, and the border between two atoms of one element moves easily. So a species' gain of Bader electrons overstates what the hole draws from the slab, most of all where its atom is bonded to the surface. A bond here is a distance within about 0.4 Å of the sum of two covalent radii. For H that is 0.3 Å, so a line's fragment may be named without an H that bridges to the surface.", "scale": "The calculation gives only differences, so each functional is made to match one measured line of each element, which no shift depends on: Al 2p3/2 at 72.7 eV from the Fermi level in aluminium (as given by Preobrajenski et al., 2021); Cl 2p3/2 at 207.39 eV in HCl gas (as given by Beach, 1985); C 1s at 290.84 eV in CH4 gas (as given by Wang and Chong, 2025); Ti 2p3/2 at 453.8 eV from the Fermi level in titanium (as given by the X-Ray Data Booklet); Si 2p3/2 at 107.1 eV in SiH4 gas (our estimate from the 107.3 eV that Ozaki et al., 2016 give for Si 2p, which we take for the doublet's centre).", "known_errors": "Our lab check was on faces of metals, clean and with atoms or small molecules. r²SCAN missed 19 measured shifts of the substrate's own top atoms by 0.07 eV on average, or 20% of their mean size (RPBE by 0.06 eV and PBEsol by 0.06 eV), and by 0.1 at most, and had the right sign in 15 of the 15 of 0.2 eV or more. It missed 34 binding energies by 0.20 eV on average, or 0.05% (RPBE by 0.26 eV and PBEsol by 0.27 eV), and by 0.7 at most. In a change of those from one species or surface to another it missed by 0.29 eV, or 23% of the changes' mean size. That met our own marks. It had no case like this one, with such a species on this sort of substrate, so these values' errors may be larger. The scale of Al and Ti is set in a metallic crystal, and carries over to other materials less well. On such scales r²SCAN's binding energies of gases were off from measurements by -0.1 to +0.1 eV for Sn, -1.2 to -0.3 eV for Ti, -1.1 to -0.3 eV for Cr, +0.3 to +0.4 eV for Fe and +0.2 to +0.9 eV for Co (at most 0.3%), and no other element was tested. A distance between such a line and another element's has that error too, and shifts between like compounds should be surer. On the molecules by which we chose the PAW files, r²SCAN's shifts differed on average from those of all-electron PySCF, whose whole core relaxes, by 0.15 eV for Al (6%; 6 molecules; 0.09 eV in the final-state part alone), 0.09 eV for Cl (3%; 7 molecules; 0.03 eV in the final-state part alone), 0.05 eV for C (1%; 10 molecules; 0.03 eV in the final-state part alone), 0.09 eV for Ti (3%; 3 molecules; 0.10 eV in the final-state part alone) and 0.18 eV for Si (7%; 6 molecules; 0.11 eV in the final-state part alone). In tests on Al, Cu or Ru, a line moved by 0.02 eV on average and 0.07 at most with the holes twice as far apart, at the same coverage (6 holes, in PBEsol); by 0.01 eV on average and 0.02 at most with a finer k-mesh (6 holes, in PBEsol); by 0.04 eV on average and 0.14 at most with a cutoff of 600 eV and exact projectors (6 holes, in r²SCAN). At the top of a tall species the holes' distance moved one by 0.11 eV. No thicker slab of a metal was tested. No shift of a surface species from a free molecule was checked against measurements, and such a one also has the error of the face's vacuum level. The lines are for this coverage, and include the field of the species in the other cells. In three PBEsol tests outside metals, a quarter of the coverage moved a line by 0.14 to 0.37 eV, or 14 to 27% of the species' change to the vacuum level. A line also depends on its structure: bonds 0.02 Å shorter moved one molecule's Hf 4f by 0.22 eV.", "not_calculated": "The lines of 1 further sort of atom in or beside the species.", "substrate": {"about": "Its own lines are of a hole in a supercell of 108 atoms of the bulk crystal, at the slab's calculated lattice. The scales' crystals have lattices of their own, so even a pure metal's line can differ a little from the one that sets its scale.", "binding_energy_eV": {"Ti 2p3/2": {"r²SCAN": 453.35, "RPBE": 453.39, "PBEsol": 453.36}, "Si 2p3/2": {"r²SCAN": 98.97, "RPBE": 99.08, "PBEsol": 99.16}}, "clean_face's_work_function_eV": {"r²SCAN": 3.76, "RPBE": 3.66, "PBEsol": 3.84}, "work_function_with_the_species_in_r²SCAN_eV": 3.83}, "lines": [{"line": "Al 2p3/2", "atom": "Al1", "which_is": "Al in C2H6AlCl, bonded to 2 C and Cl, and to 2 Si and 2 Ti of the surface", "atoms_like_it_with_itself": 1, "bond_lengths_ang": {"C": [2.04, 2.07], "Cl": [2.43], "surface Si": [2.61, 2.65], "surface Ti": [2.89, 2.91]}, "height_over_the_clean_face's_outermost_heavy_atom_ang": 1.4, "binding_energy_eV": {"r²SCAN": 73.72, "RPBE": 73.67, "PBEsol": 73.62}, "shifts": [{"from": "free AlMe2Cl's Al bonded to 2 C and Cl", "eV": {"r²SCAN": -2.98, "RPBE": -3.01, "PBEsol": -2.91}, "initial-state_part_in_r²SCAN_eV": 0.27, "final-state_part_in_r²SCAN_eV": -3.25}], "in_r²SCAN": {"bader_charge_without_and_with_the_hole_e": [2.13, 1.34], "species'_gain_of_bader_electrons_with_the_hole": 1.41, "correction_for_the_hole's_images_already_included_eV": 0.0}}, {"line": "Cl 2p3/2", "atom": "Cl2", "which_is": "Cl in C2H6AlCl, bonded to Al, and to Ti of the surface", "atoms_like_it_with_itself": 1, "bond_lengths_ang": {"Al": [2.43], "surface Ti": [2.47]}, "height_over_the_clean_face's_outermost_heavy_atom_ang": 2.3, "binding_energy_eV": {"r²SCAN": 199.17, "RPBE": 199.14, "PBEsol": 199.18}, "shifts": [{"from": "free AlMe2Cl's Cl bonded to Al", "eV": {"r²SCAN": -2.42, "RPBE": -2.49, "PBEsol": -2.34}, "initial-state_part_in_r²SCAN_eV": 0.31, "final-state_part_in_r²SCAN_eV": -2.73}], "in_r²SCAN": {"bader_charge_without_and_with_the_hole_e": [-0.78, -0.09], "species'_gain_of_bader_electrons_with_the_hole": 0.42, "correction_for_the_hole's_images_already_included_eV": -0.02}}, {"line": "C 1s", "atom": "C3", "which_is": "C in C2H6AlCl, bonded to 3 H and Al, and to Ti of the surface", "atoms_like_it_with_itself": 2, "bond_lengths_ang": {"H": [1.09, 1.1, 1.11], "Al": [2.04], "surface Ti": [2.6]}, "height_over_the_clean_face's_outermost_heavy_atom_ang": 2.5, "binding_energy_eV": {"r²SCAN": 284.01, "RPBE": 284.02, "PBEsol": 284.07}, "shifts": [{"from": "free AlMe2Cl's C bonded to 3 H and Al", "eV": {"r²SCAN": -2.13, "RPBE": -2.2, "PBEsol": -2.08}, "initial-state_part_in_r²SCAN_eV": 0.51, "final-state_part_in_r²SCAN_eV": -2.64}], "in_r²SCAN": {"bader_charge_without_and_with_the_hole_e": [-0.72, -1.36], "species'_gain_of_bader_electrons_with_the_hole": 0.45, "range_of_the_like_atoms'_initial-state_shifts_from_this_one_eV": [0.0, 0.24], "correction_for_the_hole's_images_already_included_eV": -0.02}}, {"line": "Ti 2p3/2", "atom": "Ti4", "which_is": "surface Ti bonded to H and 8 Si, and to C and Al of the species", "atoms_like_it_with_itself": 1, "bond_lengths_ang": {"H": [2.16], "Si": "2.54 to 2.92", "species C": [2.6], "species Al": [2.89]}, "height_over_the_clean_face's_outermost_heavy_atom_ang": 0.1, "binding_energy_eV": {"r²SCAN": 454.04, "RPBE": 454.02, "PBEsol": 453.99}, "shifts": [{"from": "the substrate's own line", "eV": {"r²SCAN": 0.69, "RPBE": 0.63, "PBEsol": 0.63}, "initial-state_part_in_r²SCAN_eV": 1.11, "final-state_part_in_r²SCAN_eV": -0.42}], "in_r²SCAN": {"bader_charge_without_and_with_the_hole_e": [1.3, 0.9], "correction_for_the_hole's_images_already_included_eV": 0.0}}, {"line": "Si 2p3/2", "atom": "Si5", "which_is": "surface Si bonded to Si and 4 Ti, and to Al of the species", "atoms_like_it_with_itself": 1, "bond_lengths_ang": {"Si": [2.37], "Ti": [2.55, 2.6, 2.76, 2.77], "species Al": [2.65]}, "height_over_the_clean_face's_outermost_heavy_atom_ang": -0.2, "binding_energy_eV": {"r²SCAN": 98.81, "RPBE": 98.93, "PBEsol": 99.05}, "shifts": [{"from": "the substrate's own line", "eV": {"r²SCAN": -0.16, "RPBE": -0.15, "PBEsol": -0.11}, "initial-state_part_in_r²SCAN_eV": -0.05, "final-state_part_in_r²SCAN_eV": -0.11}], "in_r²SCAN": {"bader_charge_without_and_with_the_hole_e": [-0.92, -1.42], "correction_for_the_hole's_images_already_included_eV": 0.0}}, {"line": "Ti 2p3/2", "atom": "Ti6", "which_is": "surface Ti bonded to H and 7 Si, and to C and Al of the species", "atoms_like_it_with_itself": 1, "bond_lengths_ang": {"H": [2.12], "Si": "2.60 to 2.81", "species C": [2.39], "species Al": [2.91]}, "height_over_the_clean_face's_outermost_heavy_atom_ang": 0.1, "binding_energy_eV": {"r²SCAN": 453.95, "RPBE": 453.94, "PBEsol": 453.9}, "shifts": [{"from": "the substrate's own line", "eV": {"r²SCAN": 0.59, "RPBE": 0.54, "PBEsol": 0.54}, "initial-state_part_in_r²SCAN_eV": 0.93, "final-state_part_in_r²SCAN_eV": -0.34}], "in_r²SCAN": {"bader_charge_without_and_with_the_hole_e": [1.27, 0.87], "correction_for_the_hole's_images_already_included_eV": 0.0}}, {"line": "Ti 2p3/2", "atom": "Ti7", "which_is": "surface Ti bonded to 7 Si, and to Cl of the species", "atoms_like_it_with_itself": 1, "bond_lengths_ang": {"Si": "2.55 to 2.83", "species Cl": [2.47]}, "height_over_the_clean_face's_outermost_heavy_atom_ang": 0.1, "binding_energy_eV": {"r²SCAN": 454.04, "RPBE": 454.03, "PBEsol": 453.99}, "shifts": [{"from": "the substrate's own line", "eV": {"r²SCAN": 0.69, "RPBE": 0.63, "PBEsol": 0.63}, "initial-state_part_in_r²SCAN_eV": 1.04, "final-state_part_in_r²SCAN_eV": -0.35}], "in_r²SCAN": {"bader_charge_without_and_with_the_hole_e": [1.31, 0.92], "correction_for_the_hole's_images_already_included_eV": 0.0}}], "agreement_of_the_functionals": {"shifts_whose_sign_they_agree_on": 7, "shifts_whose_sign_they_disagree_on": 0, "their_mean_span": "0.09 eV, or 6% of the shifts' mean size"}, "clean_face's_top_atoms'_binding_energies_in_r²SCAN_eV": ["Si bonded to 2 Si and 4 Ti, 0.1 Å deep: 99.04", "Ti bonded to 8 Si, 0.1 Å deep: 453.74", "Ti bonded to 10 Si, 2.2 Å deep: 453.35", "Ti bonded to 10 Si, 2.1 Å deep: 453.68", "Si bonded to 2 Si and 5 Ti, 2.2 Å deep: 99.11"], "structure": {"about": "In Å, with z along the outward normal. The atoms with lines are numbered, and the rest of the species and the slab's nearest atoms follow.", "cell_ang": [[12.547, 0.0, 0.0], [-1.763, 12.492, 0.0], [0.0, 0.0, 20.0]], "atoms": ["Al1 0.00 0.00 0.00", "Cl2 2.20 -0.48 0.91", "C3 -0.49 1.63 1.13", "Ti4 -0.52 2.52 -1.31", "Si5 -2.11 0.28 -1.58", "Ti6 -1.34 -2.20 -1.36", "Ti7 3.23 -0.67 -1.32", "C -0.77 -1.70 0.91", "H -0.02 -2.44 1.19", "H -1.73 -2.24 0.72", "H -1.03 -1.14 1.82", "H -1.38 1.29 1.68", "H -0.77 2.66 0.83", "H 0.33 1.78 1.84", "Si -1.74 -0.90 -3.60", "Si 1.41 1.00 -1.95", "Ti -2.67 1.78 -3.55", "Si 3.99 -3.15 -1.50", "Si -0.84 -3.46 -3.57", "Si 3.67 -1.91 -3.59", "Si -0.90 3.92 -3.53", "Si -3.11 -4.17 -1.45", "Si -0.11 1.37 -3.68", "Si 2.89 0.58 -3.67", "Si -4.03 -1.61 -1.51", "Si 4.99 1.40 -1.40", "Si 5.94 -1.00 -1.45", "Si 1.04 4.78 -1.46", "Si -0.46 -4.81 -1.46", "Ti -4.79 0.97 -1.52", "Si -3.19 3.26 -1.48", "Si 2.17 2.91 -0.75", "Si 1.40 -2.81 -1.58", "Si -1.43 5.29 -1.37", "Si -4.39 -0.36 -3.62", "Ti -3.56 -2.92 -3.64", "Ti 0.93 -1.34 -3.56", "Ti 1.83 3.31 -3.51"]}, "run_times": ["the ground state of a slab in VASP, in PBEsol and then RPBE and then r²SCAN (106 atoms): 4,384 s on 16 vCPUs (Intel Xeon).", "a core hole of a slab in VASP, in PBEsol and then RPBE and then r²SCAN, 7 runs (106 atoms): 2,413 to 6,165 s each on 16 vCPUs (AMD EPYC, Intel Xeon)."]}